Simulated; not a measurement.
{"formula": "La3AuAl3", "space_group": "C2/m", "property": "optical response and colour of a metal", "method": {"name": "r²SCAN", "program": "dft", "known_error": "In our tests on 21 metals, its reflectance near 633 nm missed the measured one by 4 percentage points in the median, but by 19 to 28 in copper, TiN and AuAl₂, and in an earlier test by 38 in VN."}, "notes": ["The spectrum is that of independent particles, without local fields or spin–orbit coupling. The free electrons' damping isn't calculated, but taken as 0.1 eV. The transitions between bands are smeared by 0.1 eV, and their lifetimes, which would smooth peaks and dips, are left out.", "A reflectance is a flat surface's at normal incidence, and the colour is that of its mirror reflection in daylight. They and ε are means over polarisations. The film is free-standing and has that mean ε, and the sunlight is AM1.5G. The sphere is far smaller than the wavelength, and a value for a range is a mean over photon energy. The dip is the lowest clear local minimum from 390 to 750 nm, and its place is only rough.", "r²SCAN misplaces the f levels of La, so the transitions from or to them are unreliable.", "The lowest plasmon is taken as the first energy at which ε₁ rises through zero with an ε₂ under 2, or under 5 if that zero is sharp. The strongest peak of energy loss can lie far higher. Over 8 eV ε₁ often grazes zero, so the plasmon can be many eV wide, and another zero could have counted. Its energy hasn't been tested against measurement."], "values": {"unscreened_plasma_energy_of_free_electrons_eV": 1.98, "least_unscreened_plasma_energy_over_polarisations_eV": 1.73, "polarisation_of_plasmon_and_onset": "in the direction in which the crystal conducts best", "lowest_plasmon_eV": 12.13, "interband_onset_eV": null, "reflectance_percent": {"450 nm": 58, "550 nm": 56, "633 nm": 55, "650 nm": 55}, "permittivity_at_633_nm": {"ε1": -0.89, "ε2": 21}, "dip_in_reflectance": {"wavelength_nm": 740, "reflectance_percent": 54}, "interband_ε2": {"0.5 eV": 62, "0.75 eV": 47, "1 eV": 31, "1.25 eV": 25, "1.5 eV": 23, "2 eV": 21, "3 eV": 8.1, "5 eV": 7.6}, "plasmonic_quality_−ε1/ε2_at_633_nm": 0.04, "colour_CIELAB": {"L*": 80, "a*": 0, "b*": -1, "C*": 1}, "sunlight_absorbed_by_an_opaque_piece_percent": 43, "daylight_through_a_10_nm_film_percent": 23, "width_of_hyperbolic_range_eV": 0.0, "absorption_of_a_small_sphere_in_water_um2_per_um3": {"400 to 700 nm": 19, "700 to 1350 nm": 5.6}, "mean_interband_ε2_from_800_to_2500_nm": 35}, "structure": {"cell": {"a": 11.209, "b": 4.71, "c": 15.424, "beta": 112.26}, "sites": [["La", "4i", 0.039, 0, 0.3805], ["La", "4i", 0.1043, 0, 0.9237], ["La", "4i", 0.2494, 0, 0.2341], ["Au", "4i", 0.2453, 0, 0.6047], ["Al", "4i", 0.3656, 0, 0.4642], ["Al", "4i", 0.3975, 0, 0.9213], ["Al", "4i", 0.4536, 0, 0.7678]], "relaxed_in": "r²SCAN", "starting_structure": "a guess, made by putting other elements into a known structure and scaling its cell"}, "ground_state": {"method": "r²SCAN", "program": "dft", "energy_above_hull_meV_per_atom": 60, "magnetic_order": "none"}, "notes_on_the_results": {"notes": ["The free electrons' plasma energy is 1.98 eV (2.2 at 7° from a, 2.0 along b and 1.7 nearly perpendicular to the ab plane). The plasmon is given for light polarised in the direction in which the crystal conducts best. That polarisation's ε₁ first rises through zero at 0.54 eV, but with an ε₂ of 62 that is too damped to count as a plasmon. The lowest zero that is sharp, or has little loss, is the plasmon at 12.13 eV.", "For light polarised in the direction in which the crystal conducts best, the ε₂ of the transitions between bands is already over 1 at 0.3 eV, the lowest energy that is looked at, so no onset is given. A clear window, in which it stays under 1 just above the plasmon, is looked for only where the plasmon lies under 5 eV.", "At 633 nm, by axis, ε is −1.7 + 24i perpendicular to the bc plane, −1.3 + 21i along b and 0.35 + 19i along c. Depending on the polarisation, the reflectance runs from 53 to 58%, a contrast of 5 points.", "The absorption of a small sphere of it in water has no strong, clear peak between 0.5 and 5 eV, but rises to 62 μm² per μm³ by 5 eV. The sphere's plasmon needs ε₁ near −3.5 and a small ε₂.", "From 3.29 eV to 5.16 eV, ε₁ is negative for one polarisation and positive for another, and that is the widest of several such stretches. But to count as hyperbolic it has to be larger in size than ε₂ in both, and no such range is 0.05 eV wide. Within that stretch it comes nearest at 4.68 eV, where ε is −1.2 + 6.9i at 48° from c and 1.1 + 6.3i at 25° from a."]}, "run_times": {"this_property": ["r²SCAN single point with independent-particle optics (14 atoms, 189 k-points, 237 bands, k·p interpolation between the k-points): 88 s on 16 vCPUs (AMD EPYC)."]}}